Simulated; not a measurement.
{"formula": "Ba6AsSe3S2", "space_group": "C2/m", "property": "relaxed structure and formation energy", "method": {"name": "r²SCAN+rVV10", "program": "dft"}, "notes": ["A learned potential took the relaxation's first steps, and DFT finished it. No distortion of lower symmetry was looked for, except any that an order of spins or orbitals brings, so the crystal may be unstable against one.", "The hull is built from a list of measured and predicted phases of these elements, in the same method. Most of those were relaxed by a learned potential and then loosely by DFT, which in a few left the potential's cell as it was.", "A label such as Ba1 counts that element's sites, in the structure's order.", "The formation energy is relative to bcc Ba, grey As, trigonal Se and orthorhombic S₈.", "Our list of phases has no other structure of this formula, so none was compared.", "Its gap is called direct or indirect in the zone of the magnetic cell, which is twice as large as the crystal's primitive cell and folds its bands.", "Where the moments lie on non-metals, the gap in r²SCAN+rVV10 can be far narrower than a hybrid functional's.", "r²SCAN+rVV10 can choose the wrong magnetic order, or give one to a crystal that really has none."], "values": {"formation_energy_eV_per_atom": -2.152, "energy_above_hull_meV_per_atom": 79, "cohesive_energy_eV_per_atom": 4.71, "band_gap_eV": 0.56, "gap_is_direct": false, "least_direct_gap_eV": 0.59, "density_g_per_cm3": 4.71, "volume_Å3_per_atom": 35.22, "magnetic_order": "antiferromagnetic", "kind_of_order_is_decided_in_this_method": true, "net_moment_μB_per_formula_unit": 0.0, "dimensions_of_bonding": 3, "is_polar": false, "nearest_neighbours_Å": {"Ba–S": 3.21, "Ba–Se": 3.23, "Ba–As": 3.32}, "neighbours": {"Ba1": "2 S at 3.23 Å, 3 Se (1 at 3.23 and 2 at 3.30 Å) and 1 As at 3.32 Å [BaS₂Se₃As octahedron]", "Ba2": "2 S at 3.21 and 3.22 Å, 3 Se (1 at 3.27 and 2 at 3.34 Å) and 1 As at 3.33 Å [BaS₂Se₃As octahedron, angles 87 to 93°]", "As": "6 Ba (2 at 3.32 and 4 at 3.33 Å)", "Se1": "6 Ba (2 at 3.23 and 4 at 3.34 Å)", "Se2": "6 Ba (2 at 3.27, 2 at 3.30 and 2 at 3.34 Å)", "S": "6 Ba (2 at 3.21, 2 at 3.22 and 2 at 3.23 Å)"}, "lowest_mixture_of_other_formulas": [{"formula": "BaSe", "space_group": "Fm-3m", "share_of_atoms": 0.5, "formation_energy_eV_per_atom": -2.395, "structure_is_from": "the Materials Project"}, {"formula": "BaS", "space_group": "Fm-3m", "share_of_atoms": 0.333, "formation_energy_eV_per_atom": -2.448, "structure_is_from": "the Materials Project"}, {"formula": "Ba5As4", "space_group": "Cmce", "share_of_atoms": 0.094, "formation_energy_eV_per_atom": -1.375, "structure_is_by_analogy": true}, {"formula": "Ba3As4", "space_group": "Fdd2", "share_of_atoms": 0.073, "formation_energy_eV_per_atom": -1.213, "structure_is_by_analogy": true}], "energy_above_that_mixture_meV_per_atom": 79}, "structure": {"cell": {"a": 8.092, "b": 14.002, "c": 7.926, "beta": 109.72}, "sites": [["Ba", "4i", 0.2624, 0, 0.7563], ["Ba", "8j", 0.2463, 0.3281, 0.7561], ["As", "2a", 0, 0, 0], ["Se", "2d", 0, 0.5, 0.5], ["Se", "4h", 0, 0.1628, 0.5], ["S", "4g", 0, 0.3327, 0]], "relaxed_in": "r²SCAN+rVV10", "before_relaxation": {"source": "a calculated one from the Alexandria database", "space_group": "C2/m", "cell": {"a": 8.155, "b": 14.129, "c": 8.049, "beta": 109.69}, "sites": [["Ba", "4i", 0.2613, 0, 0.755], ["Ba", "8j", 0.2472, 0.3283, 0.7569], ["As", "2a", 0, 0, 0], ["Se", "2d", 0, 0.5, 0.5], ["Se", "4h", 0, 0.1644, 0.5], ["S", "4g", 0, 0.3332, 0]]}}, "notes_on_the_results": {"notes": ["Through its 1 As, 3 Se and 2 S, each Ba shares edges with 12 Ba, and corners with 6 Ba (Ba–S/Se/As–Ba 176 to 180°)."], "on_the_method": {"known_error": "On compounds with a large volume per atom in our tests, it missed measured formation enthalpies by 0.06 eV per atom and volumes by 1.7% on average. Its competing phases and elements may have used any of our builds. Put on one zero, their energies agreed within 0.13 meV per atom in nine of ten, but about one magnetic run in fifty ended in another state."}}, "run_times": {"relaxation_and_ground_state": ["The learned potential PET-MAD, first guess at the structure, which DFT may not use (12 atoms): 11 s on 4 vCPUs (Intel Xeon).", "r²SCAN+rVV10 single point, 2 runs (12 atoms): 22 s (48 k-points, light settings) and 35 s (3×3×3 k-mesh, spin-polarised) on 4 vCPUs (Intel Xeon).", "r²SCAN+rVV10 single point, 9 runs (spin-polarised, light settings): from 13 s (12 atoms, 48 k-points) to 33 s (24 atoms, 24 k-points) on 16 vCPUs (Intel Xeon), summing to 3.2 min.", "r²SCAN+rVV10 relaxation, 4 runs (spin-polarised): from 23 s (24 atoms, 48 k-points, 2 steps) to 42 s (12 atoms, 60 k-points, 6 steps) on 16 vCPUs (Intel Xeon), summing to 2.4 min.", "r²SCAN+rVV10 single point with band energies, 3 runs (24 atoms, 48 k-points, spin-polarised): from 61 s (bands at 10 k-points) to 1.7 min (bands at 48 k-points) on 16 vCPUs (Intel Xeon), summing to 3.9 min.", "Together these used 2.6 vCPU-hours."]}}